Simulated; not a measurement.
{"formula": "Y5Sn", "space_group": "Cmmm", "property": "magnetic ground state among collinear orders", "method": {"name": "r²SCAN", "program": "dft", "known_error": "On metals with no moment on V to Ni or in an f shell in our tests, it told rightly whether a magnet has a net moment or is an antiferromagnet in 4 of 7, gave moments to 7 of 18 that have no magnetic order, and made weak magnets' moments several times too large. Its competing phases and elements may have used any of our builds. Put on one zero, their energies agreed within 0.13 meV per atom in nine of ten, but about one magnetic run in fifty ended in another state."}, "notes": ["The moments are spins alone, and a site's is that within a sphere whose radius is about 0.4 of its atom's shortest bond.", "A label such as Y1 counts that element's sites, in the structure's order.", "The values with spin–orbit coupling rest on a further run, with no atom moved and the spins started along c. All the others leave it out."], "caution": "Some of these results are doubtful; see the notes after them.", "structure": {"cell": {"a": 4.865, "b": 15.28, "c": 4.894}, "sites": [["Y", "2a", 0, 0, 0], ["Y", "4i", 0, 0.335, 0], ["Y", "4j", 0, 0.1578, 0.5], ["Sn", "2c", 0.5, 0, 0.5]], "relaxed_in": "r²SCAN", "starting_structure": "a calculated one from the Alexandria database"}, "values": {"magnetic_order": "antiferromagnetic", "kind_of_order_is_decided_in_this_method": false, "net_moment_μB_per_formula_unit": 0.0, "site_moments_μB": {"Y1": [0.48, -0.48], "Y2": [0.26, -0.26], "Y3": [0.26, -0.26], "Sn": [0.08, -0.08]}, "with_spin_orbit": {"sizes_of_spin_moments_μB": {"Y": {"from": 0.26, "to": 0.49}}}, "without_it_on_the_same_k_points": {"sizes_of_spin_moments_μB": {"Y": {"from": 0.26, "to": 0.49}}}, "list_of_orders": [{"order": "parallel spins (0.5 μB on only 1/5 of the Y)", "energy_meV_per_magnetic_atom": 0}, {"order": "the ground state's order (spins opposed in all of the Y2–Y2 pairs at 3.44 Å, all of the Y3–Y3 pairs at 3.68 Å, none of the Y1–Y1 pairs at 4.87 Å and none at 4.95 Å)", "energy_meV_per_magnetic_atom": 2.6}, {"order": "spins opposed in none of the Y1–Y1 pairs at 4.87 Å and half at 4.95 Å (0.5 μB on only 1/5 of the Y)", "energy_meV_per_magnetic_atom": 6.2}]}, "ground_state": {"method": "r²SCAN", "program": "dft", "energy_above_hull_meV_per_atom": 114}, "notes_on_the_results": {"notes": ["By their coarse meshes of k-points, the list's energies can be several meV off.", "The magnetic order is undecided, since the lowest states are too close to rank with confidence. The values are for one of them. Spins are parallel out to 3.50 Å, and opposed in all of the Y2–Y2 pairs at 3.56 Å and in all of the Y2–Y3 pairs at 3.65 Å. The spins form (010) layers 2.5 to 2.7 Å apart, three up and three down. DFT often gives a metal weak moments that the real one lacks, so this one's may not be real.", "This is the lowest state found from eight collinear starts. The list's distances and energies, per Y, are from rougher runs with fewer k-points, on the structure relaxed from parallel spins. With the two compared states relaxed and with the full k-points, this state lies 1.2 meV per Y below parallel spins. The list leaves out further states, from +12.0 up."]}}